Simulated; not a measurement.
{"formula": "DyNbO4", "space_group": "I4_1/a", "property": "point defect", "of": {"defect": "interstitial Nb"}, "method": {"name": "r²SCAN supercell at one k-point, searched from several starting structures in PBEsol, relaxed in VASP, given its energies by single points in our DFT code, corrected for its size, and set against HSE06's band edges", "program": "VASP 6.6.1 for the supercells' structures, with our DFT code for their energies, our DFT code for the band edges and the permittivity, and pydefect 0.10.1 for the correction", "known_error": "This sort of defect wasn't checked systematically, but donors' levels deeper than 0.1 eV were 0.4 eV from measured ones on average, and anion vacancies' 0.6 eV; formation energies were 0.5 eV off for Schottky and Frenkel pairs, nearly all in halides, and a like calculation of neutral oxygen vacancies was 0.8 eV off. All those tests but the oxygen vacancies' had VASP's energies for the supercells, and not our DFT code's. The cells weren't relaxed again in our DFT code, which would usually change the energies only slightly. A capture's relaxation and emission peak are more sensitive to that."}, "notes": ["Charges from +5 to −1 were calculated, in a supercell of 60 atoms whose images lie 9.9 Å apart. There, at one mean-value k-point, away from Γ, VASP relaxed 19 defect structures with PBEsol, and then, with r²SCAN, the best at each charge that the defect held. A relaxation stops, often at its first step in the second functional, once it is predicted to gain under 4 meV more in the first or 8 meV in the second, and that gain is counted. One that runs out of steps may have up to 50 meV left. The size correction (after Kumagai and Oba) uses a static permittivity of 14 to 21 by axis.", "Aligned by the mean electrostatic potential, HSE06's valence-band top lies 0.70 eV below r²SCAN's, and its conduction-band bottom 0.45 eV above r²SCAN's, whose gap is 4.31 eV with the supercell's settings. The 4f electrons of Dy are held in the core, so any band edge, level or trapping that they would bring is left out. Unless it is said below, a deep level stays put while those edges move, so its depth changes by that edge's shift.", "The remaining notes are on the crystal's structure and ground state.", "Dy is calculated as trivalent, with its 4f electrons held in the core, so their moment and levels are left out. Its PAW file is pslibrary's, regenerated with an added f projector that was set by agreement with VASP.", "The gap in r²SCAN is usually too narrow, but the 4f levels that are left out, above all Pr's and Tb's, can really lie inside a wide gap, and make the real one narrower still."], "caution": "Some of these results are doubtful; see the notes after them.", "structure": {"origin_choice": 2, "cell": {"a": 5.191, "c": 10.965}, "sites": [["Dy", "4a", 0, 0.25, 0.125], ["Nb", "4b", 0, 0.25, 0.625], ["O", "16f", 0.1778, 0.0003, 0.2852]], "relaxed_in": "r²SCAN", "starting_structure": "a calculated one from the Materials Project"}, "values": {"host_band_gap_eV": 5.46, "stable_charges": [5, 3, 2, 1, 0, -1], "transition_levels": [{"charges": "+5/+3", "above_valence_band_eV": 2.99, "below_conduction_band_eV": 2.47}, {"charges": "+3/+2", "above_valence_band_eV": 3.29, "below_conduction_band_eV": 2.17}, {"charges": "+2/+1", "above_valence_band_eV": 3.45, "below_conduction_band_eV": 2.01}, {"charges": "+1/0", "above_valence_band_eV": 4.36, "below_conduction_band_eV": 1.09}, {"charges": "0/-1", "above_valence_band_eV": 4.64, "below_conduction_band_eV": 0.81}], "formation_energy_with_fermi_level_at_valence_band_top_eV": {"+5": -13.64, "+4": -10.54, "+3": -7.66, "+2": -4.37, "+1": -0.92, "0": 3.44, "-1": 8.09}, "formation_energy_with_fermi_level_in_mid_gap_eV": 0.01, "growth_for_these_energies": {"favours_the_defect": "most", "chemical_potentials_from_elements_at_0_K_eV": {"Nb": 0.0}, "in_equilibrium_with": ["elemental Nb"]}, "opposite_growth": {"chemical_potentials_from_elements_at_0_K_eV": {"Nb": -8.35}, "in_equilibrium_with": ["O₂ gas at 1000 K and 1 bar", "solid Dy₁₁Nb₃O₂₄ (structure by analogy)"], "adds_to_formation_energy_eV": 8.35}, "unpaired_electrons": {"+5": 0, "+3": 0, "+2": 1, "+1": 0, "0": 1, "-1": 0}, "capture_of_a_carrier": {"charge_before": 3, "captures": "hole", "zero_phonon_line_eV": 2.88, "relaxation_energy_eV": 1.52, "mean_phonon_energy_meV": null, "huang_rhys_factor": null, "classical_barrier_to_nonradiative_capture_eV": null, "emission_peak_if_radiative_eV": 1.36, "emission_width_at_300_K_eV": 0.81}}, "ground_state": {"method": "r²SCAN", "program": "our DFT code", "energy_above_hull_meV_per_atom": 0, "magnetic_order_without_4f_moments": "none"}, "notes_on_the_results": {"notes": ["The formation energies and levels are from single points in our DFT code with r²SCAN, at the same k-point, on the structures that VASP relaxed: the perfect cell's and the defect's at charges of +5, +4, +3, +2, +1, 0 and −1. The elements' energies are our DFT code's too, as the chemical potentials are. The structures, the spins, the orbitals that decide which states count and the relaxation that follows a capture are VASP's. So are r²SCAN's own gap and band edges above, and the energy by which the perfect crystal traps a carrier, which therefore compares only roughly with the energies here. Our DFT code holds the 4f electrons of Dy in the core too, with an f projector that was set by agreement with VASP.", "The level (+5/+3) takes more than one electron at once (negative U), and there the charge +4 lies 0.11 eV higher.", "At a charge of +3, it has 6 O at 2.02 to 2.11 Å. At a charge of +2, with one unpaired electron and 77% of the atoms' spin on two Nb, it has 6 O at 2.02 to 2.16 Å. At a charge of +1, it has 6 O at 2.04 to 2.27 Å. At a charge of +5, it has 6 O at 1.85 to 2.16 Å, and one Nb atom has moved 1.5 Å away from it. At a charge of 0, with one unpaired electron and 84% of the atoms' spin on three Nb, it has 6 O at 2.13 to 2.21 Å and 1 Nb at 2.57 Å.", "At a charge of +3 the defect can capture a hole from the valence-band top, which frees 2.88 eV. The atoms then move, and give 1.52 eV to phonons, so the emission peaks at 1.36 eV. Of that relaxation, 0.96 eV is the correction for the cell's size, mostly for the ions' polarisation beyond it. The motion and its forces are only those within the cell. By the forces that set off that motion, the phonons' mean energy is 67 meV, and so the Huang–Rhys factor is 23. That makes the band 0.75 eV wide at half its height in the cold, and 0.81 eV at 300 K. The two states' parabolas cross 0.30 eV up, which is the classical barrier to capture without light. Any error in HSE06's gap passes into these energies. This capture is at the level (+4/+3), 2.88 eV above the valence-band top and 2.58 eV below the conduction-band bottom. That isn't among the levels above, since the state at a charge of +4 misses being stable by 0.11 eV where it comes nearest. In that state, with one unpaired electron and 81% of the atoms' spin on two Nb, it has 6 O at 1.89 to 2.25 Å, and one Nb atom has moved 1.3 Å away from it. The atoms' path between the two charges isn't known, so the phonons' energy, the Huang–Rhys factor and the barrier can't be trusted. This isn't the light of a transition within Nb's own d or f shells, which wasn't calculated. The hole is taken from its band's edge, though by this method it first traps itself in this crystal, by 0.39 eV, which would lower the zero-phonon line by as much. In our tests in GaN, this method's emission peaks were 0.15 to 0.9 eV too low.", "Where Nb has a partly filled d or f shell, its levels are less sure, since r²SCAN misplaces such a shell. At a charge of +5 the correction for the cell's size is 3.0 eV. It takes the charge as a point, and hasn't been tested here at so high a charge, so what rests on that state is less sure than usual.", "O₂ is taken as no richer than at 1000 K and 1 bar, and all else is at 0 K. With the Fermi level less than 2.73 eV above the valence-band top its energy is below zero, so it would form until it had pushed the Fermi level back.", "The size correction reaches 3.0 eV, so the energy at a charge of +5, +4 and +3 is less sure. By this method, the last electron at a charge of −1 is bound hardly more deeply, if at all, than one that traps itself in the perfect crystal, which gains 0.70 eV with its self-interaction avoided. So it may belong or pass to the host, and that charge may not be stable. The charge +2 is stable by only 0.08 eV, which is within this method's error, so it may not be stable at all. Its structure at a charge of −1 isn't described here, and may differ by bonds that are broken or made. Each charge's spin was chosen at a k-point that splits degenerate levels, and in PBEsol unless another came close there, so a higher one may be the true one. Only its likeliest places were calculated, so a lower one may have been missed. Only the nearest neighbours are listed, so longer bonds may be left out. In such a compound of Nb, HSE06's gap may be too wide as well as too narrow, and the levels' depths err with it. The edges' error also passes into the formation energies of charged states, and of those with a shallow or localised carrier.", "Another form of this crystal is 3 meV per atom lower, so this one may be unstable to a distortion that this supercell can't hold."]}, "run_times": {"this_property": ["Our DFT code, r²SCAN single point (12 atoms, 75 k-points): 5 s on 4 vCPUs (Intel Xeon).", "Our DFT code, HSE06 single point with band energies (12 atoms, 32 k-points, bands at 3 k-points): 28 s on 16 vCPUs (AMD EPYC).", "Our DFT code, r²SCAN single point with band energies (12 atoms, 128 k-points, bands at 4 k-points): 5 s on 4 vCPUs (Intel Xeon).", "Our DFT code, r²SCAN DFPT Γ-point phonons, permittivity and Born charges with their ground state (12 atoms, 75 k-points): 5.8 min on 4 vCPUs (Intel Xeon 6975P-C).", "pydefect, finite-size charge corrections, 27 runs: 2 to 3 s each on 4 vCPUs (AMD EPYC), summing to 57 s.", "Our DFT code, r²SCAN single point, 8 runs (1 k-point): from 7 s (61 atoms, charged cell) to 28 s (61 atoms, spin-polarised, charged cell) on 16 vCPUs (Intel Xeon), summing to 1.8 min.", "Its runs, timed or not, include those on the perfect crystal, and any on an element, but not those behind its hull of competing phases."]}}